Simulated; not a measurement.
{"formula": "Zn3P2S8", "space_group": "P-4n2", "property": "point defect", "of": {"defect": "In on Zn's site", "site": ["Zn", "4h", 0, 0.5, 0.0154]}, "method": {"name": "r²SCAN supercell at one k-point, searched from several starting structures in PBEsol, corrected for its size, and set against HSE06's band edges", "program": "VASP 6.6.1, with our DFT code for the band edges and the permittivity, and pydefect 0.10.1 for the correction"}, "notes": ["The remaining notes are on the crystal's structure and ground state.", "The gap in r²SCAN is typically 20 to 30% too narrow, by our tests."], "caution": "Some of these results are doubtful; see the notes after them.", "values": {"host_band_gap_eV": 3.46, "stable_charges": [1, -1], "further_charges_may_be_stable": true, "transition_levels": [{"charges": "+1/-1", "above_valence_band_eV": 2.47, "below_conduction_band_eV": 0.99}], "formation_energy_with_fermi_level_at_valence_band_top_eV": {"+1": -0.61, "0": 1.95, "-1": 4.33}, "formation_energy_with_fermi_level_in_mid_gap_eV": 1.12, "growth_for_these_energies": {"favours_the_defect": "most", "chemical_potentials_from_elements_at_0_K_eV": {"In": -2.17, "Zn": -1.96}, "in_equilibrium_with": ["elemental S", "solid ZnS from the Materials Project", "solid In₄(P₂S₆)₃ from the Materials Project"]}, "capture_of_a_carrier": {"charge_before": -1, "captures": "hole", "zero_phonon_line_eV": 2.38, "relaxation_energy_eV": 0.74, "mean_phonon_energy_meV": null, "huang_rhys_factor": null, "classical_barrier_to_nonradiative_capture_eV": null, "emission_peak_if_radiative_eV": 1.64, "emission_width_at_300_K_eV": 0.48}}, "structure": {"cell": {"a": 7.833, "c": 9.096}, "sites": [["Zn", "2a", 0, 0, 0], ["Zn", "4h", 0, 0.5, 0.0154], ["P", "4f", 0.2423, 0.2577, 0.25], ["S", "8i", 0.0235, 0.7485, 0.8622], ["S", "8i", 0.0312, 0.237, 0.3749]], "relaxed_in": "r²SCAN", "starting_structure": "a measured one from the Crystallography Open Database"}, "ground_state": {"method": "r²SCAN", "program": "our DFT code", "energy_above_hull_meV_per_atom": 0, "magnetic_order": "none"}, "notes_on_the_results": {"notes": ["Charges from +1 to −1 were calculated, in a supercell of 52 atoms whose images lie 11.1 Å apart. There, at one mean-value k-point, away from Γ, VASP relaxed 13 defect structures with PBEsol, and then, with r²SCAN, the best at each charge that the defect held. A relaxation stops, often at its first step in the second functional, once it is predicted to gain under 4 meV more in the first or 8 meV in the second, and that gain is counted. One that runs out of steps may have up to 50 meV left. The size correction (after Kumagai and Oba) uses a static permittivity of 8.0 to 9.2 by axis. Of two sites it is on the one that is lowest at a charge of +1, by 0.19 eV in PBEsol. Its other charges were started only there, and on another site its levels may differ.", "Aligned by the mean electrostatic potential, HSE06's valence-band top lies 0.44 eV below r²SCAN's, and its conduction-band bottom 0.30 eV above r²SCAN's, whose gap is 2.72 eV with the supercell's settings. Unless it is said below, a deep level stays put while those edges move, so its depth changes by that edge's shift.", "The level (+1/−1) takes more than one electron at once, but there the charge 0 lies 0.09 eV higher, so near that a negative U isn't shown.", "At a charge of +1, it has 4 S at 2.42 to 2.52 Å, where Zn had 4 S at 2.30 to 2.40 Å. At a charge of −1, it has 5 S at 2.58 to 3.05 Å and 1 Zn at 3.08 Å, where Zn had 4 S at 2.30 to 2.40 Å (of which 1 S is now 4.10 Å away), and lies 1.9 Å off the site, and one S atom has moved 0.8 Å off its site.", "At a charge of −1 the defect can capture a hole from the valence-band top, which frees 2.38 eV. The atoms then rearrange, by 19.6 amu^½ Å in mass-weighted distance, and give 0.74 eV to phonons, so the emission peaks at 1.64 eV. Of that relaxation, 0.12 eV is the correction for the cell's size, mostly for the ions' polarisation beyond it. The motion and its forces are only those within the cell. An atom moves by 1.5 Å or more, so that distance is too long if a like site lies nearer. By the forces that set off that motion, the phonons' mean energy is 25 meV, and so the Huang–Rhys factor is 29. That makes the band 0.32 eV wide at half its height in the cold, and 0.48 eV at 300 K. The two states' parabolas cross 0.91 eV up, which is the classical barrier to capture without light. Any error in HSE06's gap passes into these energies. This capture is at the level (0/−1), 2.38 eV above the valence-band top and 1.08 eV below the conduction-band bottom. That isn't among the levels above, since the state at a charge of 0 misses being stable by 0.09 eV where it comes nearest. In that state, with one unpaired electron and 43% of the atoms' spin on one In, it has 4 S at 2.58 to 2.75 Å, where Zn had 4 S at 2.30 to 2.40 Å, and lies 0.5 Å off the site. One pair of parabolas doesn't describe so long a move, so the phonons' energy, the Huang–Rhys factor and the barrier can't be trusted. The hole is taken from its band's edge, though by this method it first traps itself in this crystal, by 0.15 eV, which would lower the zero-phonon line by as much. In our tests in GaN, this method's emission peaks were 0.15 to 0.9 eV too low.", "With the Fermi level less than 0.61 eV above the valence-band top its energy is below zero, so it would form until it had pushed the Fermi level back.", "Only the nearest neighbours are listed, so longer bonds may be left out. HSE06 often makes so wide a gap too narrow, by a few tenths of an eV or, in the widest, by over 2 eV, so levels may lie further from one edge or both than is given, and one just inside the true gap may be missed. The edges' error also passes into the formation energies of charged states, and of those with a shallow or localised carrier."], "on_the_method": {"known_error": "Twenty donors' levels were 0.15 eV from measured ones on average, but the seven deeper than 0.1 eV were 0.4 off and the worst 1.4; formation energies were 0.5 eV off for Schottky and Frenkel pairs, nearly all in halides, and a like calculation of neutral oxygen vacancies was 0.8 eV off."}}, "run_times": {"this_property": ["Our DFT code, r²SCAN single point (26 atoms, 3×3×3 k-mesh): 17 s on 4 vCPUs (AMD EPYC).", "Our DFT code, HSE06 single point with band energies (26 atoms, 3×3×3 k-mesh, bands at 1 k-point): 2.6 min on 16 vCPUs (AMD EPYC).", "Our DFT code, r²SCAN single point with band energies (26 atoms, 32 k-points, bands at 4 k-points): 17 s on 4 vCPUs (AMD EPYC).", "Our DFT code, r²SCAN DFPT Γ-point phonons, permittivity and Born charges with their ground state (26 atoms, 36 k-points, further k-points of its own for the field's response): 1.7 min on 16 vCPUs (AMD EPYC).", "pydefect, finite-size charge corrections, 13 runs: 2 to 3 s each on 4 vCPUs, summing to 30 s.", "Its runs, timed or not, include those on the perfect crystal, and any on an element, but not those behind its hull of competing phases."]}}